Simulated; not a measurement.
{"formula": "As2Se3", "space_group": "C2/m", "property": "phonon spectrum", "method": {"name": "harmonic phonons by finite displacements in r²SCAN+rVV10", "program": "The DFT code for the forces and phonopy 4.13 for the interpolation, with our own scripts for the force constants and sums", "known_error": "In our tests of r²SCAN on insulators without moments, the highest optical frequency at Γ, without any longitudinal shift, was typically 1.3% from the measured one (91 crystals) and the entropy at 298 K 1.2% (62), with nine in ten within about 6 and 4%, but one soft polar mode was 30% too low."}, "notes": ["The force constants are from frozen waves at 6 distinct wavevectors, on a superlattice that is at least 7 Å across. One 10.5 Å across wasn't run, since it might have passed our limits on one calculation's memory, time or number of runs.", "The LO–TO splitting is from Born charges and ε∞ found by perturbation theory with r²SCAN.", "The optical frequencies at Γ are without the shift of the longitudinal modes.", "The sums over the modes are given whether or not the crystal survives to each temperature, and leave out anharmonicity and thermal expansion.", "An instability between the calculated wavevectors could be missed, as could a weak one to a uniform strain.", "The Debye temperature is that of a Debye spectrum with the same mean frequency, and can lie far from the usual one, which rests on the sound waves.", "The dispersion's lines are in the reciprocal axes of the conventional cell, and run from Γ up to the wave that doubles the primitive cell. A point with * is interpolated, which is least sure for the lowest branches, and can make a real mode imaginary. At ζ = 0 the longitudinal modes have their shift for that direction. On a superlattice under 10 Å across, a low mode with * can be off by half or more, as one was in our test of HfVGe. Here the interpolation may well make the lowest modes too soft.", "Wavevectors q are in the reciprocal axes of the conventional cell.", "The remaining notes are on the crystal's structure and ground state.", "The measured crystal that matches it was made under high pressure, and may be only metastable at normal pressure.", "A real form can lie above another if it is made at high pressure or temperature. DFT can also misrank two forms, as r²SCAN puts rutile above anatase, and hcp Co above bcc."], "caution": "Some of these results are doubtful; see the notes after them.", "structure": {"cell": {"a": 13.679, "b": 3.734, "c": 9.503, "beta": 94.74}, "sites": [["As", "4i", 0.1154, 0, 0.4328], ["As", "4i", 0.2955, 0, 0.8623], ["Se", "4i", 0.1309, 0, 0.9661], ["Se", "4i", 0.2728, 0, 0.3346], ["Se", "4i", 0.4665, 0, 0.7111]], "relaxed_in": "r²SCAN+rVV10", "starting_structure": "a measured one from the Crystallography Open Database"}, "values": {"has_imaginary_modes": false, "highest_frequency_cm-1": 259, "optical_frequencies_at_gamma_cm-1": [45, 47, 59, 59, 70, 84, 89, 91, 92, 102, 111, 123, 132, 136, 141, 148, 153, 156, 158, 175, 184, 217, 223, 233, 247, 250, 251], "highest_longitudinal_frequency_at_gamma_cm-1": 255, "frequencies_at_zone_boundary_cm-1": {"q = (1, 0, 0)": [23, 29, 41, 47, 48, 55, 57, 68, 85, 91, 92, 98, 104, 104, 127, 128, 139, 144, 147, 150, 157, 159, 173, 184, 218, 225, 235, 245, 252, 256], "q = (0, 0, 1/2)": [27, 32, 38, 41, 44, 56, 63, 68, 71, 83, 98, 103, 111, 115, 131, 136, 143, 148, 150, 157, 157, 157, 176, 211, 222, 223, 230, 239, 252, 255], "q = (1, 0, 1/2)": [30, 31, 40, 43, 50, 60, 66, 66, 75, 84, 98, 103, 106, 114, 128, 132, 144, 147, 151, 154, 158, 158, 169, 197, 218, 222, 234, 236, 252, 258], "q = (1/2, 1/2, 0)": [56, 57, 66, 71, 74, 76, 87, 90, 100, 100, 102, 103, 117, 118, 126, 129, 146, 147, 155, 156, 159, 159, 166, 168, 200, 204, 221, 221, 238, 240], "q = (1/2, 1/2, 1/2)": [58, 59, 68, 71, 76, 76, 86, 87, 98, 100, 110, 111, 121, 124, 129, 130, 144, 146, 150, 153, 159, 160, 174, 175, 188, 192, 220, 223, 239, 240]}, "dispersion_cm-1": {"(ζ, 0, 0)": {"ζ = 0": [0, 0, 0, 46, 47, 59, 59, 70, 84, 89, 91, 95, 102, 111, 125, 132, 136, 141, 148, 153, 156, 158, 175, 185, 217, 223, 233, 250, 251, 255], "ζ = 1/2*": [16, 17, 28, 42, 50, 58, 60, 69, 84, 90, 92, 95, 103, 109, 127, 130, 137, 142, 148, 151, 157, 159, 174, 184, 217, 224, 234, 247, 252, 255], "ζ = 1": [23, 29, 41, 47, 48, 55, 57, 68, 85, 91, 92, 98, 104, 104, 127, 128, 139, 144, 147, 150, 157, 159, 173, 184, 218, 225, 235, 245, 252, 256]}, "(0, ζ, 0)": {"ζ = 0": [0, 0, 0, 45, 47, 59, 59, 72, 84, 89, 92, 102, 111, 123, 129, 132, 136, 148, 150, 156, 158, 175, 184, 203, 217, 223, 233, 247, 250, 251], "ζ = 1/2*": [55, 58, 65, 71, 74, 76, 87, 89, 99, 100, 102, 104, 117, 118, 126, 129, 146, 147, 155, 156, 159, 159, 166, 167, 200, 204, 220, 222, 238, 240], "ζ = 1": [23, 29, 41, 47, 48, 55, 57, 68, 85, 91, 92, 98, 104, 104, 127, 128, 139, 144, 147, 150, 157, 159, 173, 184, 218, 225, 235, 245, 252, 256]}, "(0, 0, ζ)": {"ζ = 0": [0, 0, 0, 47, 54, 59, 59, 70, 84, 89, 91, 102, 102, 111, 132, 133, 141, 148, 153, 156, 158, 161, 175, 209, 218, 223, 233, 249, 250, 251], "ζ = 1/4*": [16, 23, 25, 42, 54, 56, 62, 68, 78, 87, 95, 103, 106, 113, 132, 134, 141, 148, 152, 156, 158, 160, 176, 210, 220, 223, 232, 243, 251, 253], "ζ = 1/2": [27, 32, 38, 41, 44, 56, 63, 68, 71, 83, 98, 103, 111, 115, 131, 136, 143, 148, 150, 157, 157, 157, 176, 211, 222, 223, 230, 239, 252, 255]}}, "density_of_states": {"bin_width_cm-1": 20, "percent_of_modes": [1, 4, 8, 10, 9, 10, 13, 14, 8, 5, 5, 9, 4]}, "mean_frequency_cm-1": 134, "mean_frequency_by_element_cm-1": {"As": 139, "Se": 130}, "debye_temperature_of_the_mean_frequency_K": 257, "widest_gap_cm-1": 0, "zero_point_energy_meV_per_atom": 24.9, "vibrational_free_energy_meV_per_atom": {"50 K": 24, "100 K": 18, "200 K": -6, "298 K": -42, "600 K": -196, "1000 K": -460}, "vibrational_entropy_J_per_K_mol_atoms": {"50 K": 6.0, "100 K": 15.9, "200 K": 30.3, "298 K": 39.7, "600 K": 56.7, "1000 K": 69.4}, "isochoric_heat_capacity_J_per_K_mol_atoms": {"50 K": 9.9, "100 K": 18.1, "200 K": 22.8, "298 K": 23.9, "600 K": 24.7, "1000 K": 24.9}, "isochoric_specific_heat_at_298_K_J_per_g_K": 0.309, "mean_on_site_force_constant_N_per_m": {"As": 107, "Se": 93}, "rms_displacement_along_one_axis_at_298_K_Å": null, "rms_displacement_along_one_axis_at_0_K_Å": null, "rms_displacement_by_axis_at_298_K_Å": null}, "measured": ["Measured on As2Se3 (amorphous): Debye temperature 144 K (low-temperature limit).", "Measured on As2Se3 (amorphous): heat capacity 121.6 J/(mol K).", "Measured on As2Se3 (amorphous): heat capacity 120 J/(mol K), or 25 J/(K·mol of atoms) (300 K).", "Measured on As2Se3 (phase not stated): heat capacity 121.6 J/(mol K) (298 K).", "Measured on As2Se3 (phase not stated): standard entropy 46.5 cal/(mol K) (298 K).", "Measured on As2Se3 (monoclinic, P21/c): standard entropy 194.6 J/(mol K) (298.15 K)."], "ground_state": {"method": "r²SCAN+rVV10", "program": "dft", "energy_above_hull_meV_per_atom": 14, "magnetic_order": "none"}, "notes_on_the_results": {"notes": ["No mode is imaginary at the wavevectors that were calculated. Between them the interpolation dips to 12i cm⁻¹ in a few modes, which is probably its own error. Calculated directly at q = (1/3, 0, 1/6), where it gave 11i, the lowest mode is 17 cm⁻¹.", "The zone's boundary is listed only where a wave doubles the cell. The softest mode there has 54% of its kinetic energy on Se and 46% on As, and moves the atoms mostly along b. As moves furthest.", "The spectrum has no gap wider than 6 cm⁻¹.", "The displacements are unsettled and may be far off, and the sums at 50 to 200 K are less sure than the rest, since they rest on the longest waves, which the interpolation makes too soft.", "The remaining notes are on the crystal's structure and ground state.", "The crystal lies 14 meV per atom above another structure of this formula, a measured one (COD 9011471) in space group P2_1/c, whose strongest bonds, judged by their lengths, form layers.", "At its size, the gap in r²SCAN+rVV10 is typically 20 to 40% too narrow, by our tests, and can be under half the real one."]}, "run_times": {"this_property": ["r²SCAN+rVV10 single point, 94 runs: from 9 s (10 atoms, 270 k-points) to 2.1 min (60 atoms, 45 k-points) on 16 vCPUs, summing to 81 min.", "r²SCAN DFPT permittivity and Born charges with their ground state (10 atoms, 108 k-points, 450-point k-mesh for the density and further k-points of its own for the field's response): 2.3 min on 16 vCPUs (AMD EPYC).", "phonopy, phonon spectrum and thermal properties from given force constants (10 atoms): 5 s on 4 vCPUs (AMD EPYC).", "phonopy, phonon density of states from given force constants (10 atoms): 2 s on 4 vCPUs (Intel Xeon).", "phonopy, phonon dispersion from given force constants (10 atoms): 1 s on 4 vCPUs (Intel Xeon).", "Together these used 22 vCPU-hours."]}}